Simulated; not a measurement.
{"formula": "Ca2YSbO6", "space_group": "R3", "property": "elastic stiffness", "method": {"name": "r²SCAN, from the stresses under strains of about 1% with the atoms relaxed, at 0 K", "program": "dft", "known_error": "In our tests of r²SCAN on semiconductors and insulators without moments, the bulk modulus was typically 6% from the measured one (167 crystals), and the shear modulus 4%, mostly too high (57)."}, "notes": ["The constants are the independent ones, in Voigt's notation, with x along a and y in the plane of a and b.", "The first three moduli are a polycrystal's, as Hill's means of Reuss's and Voigt's bounds, and they give the sound speeds and the Debye temperature. The hydrostatic bulk modulus is a single crystal's, in the limit of zero pressure. The minimum conductivity is Cahill's estimate of what vibrations alone would carry in the same solid fully disordered, at high temperature, and isn't the crystal's.", "An elastically stable crystal can still have unstable vibrations.", "The values leave out spin–orbit coupling.", "The remaining notes are on the crystal's structure and ground state.", "The gap in r²SCAN is typically 20 to 30% too narrow, by our tests."], "values": {"bulk_modulus_GPa": 143, "shear_modulus_GPa": 72.1, "young_modulus_GPa": 185, "poisson_ratio": 0.28, "elastically_stable": true, "elastic_constants_GPa": {"C11": 265, "C12": 116, "C13": 96.0, "C33": 174, "C44": 81.4, "C14": -5.7, "C15": -9.6}, "density_g_per_cm3": 4.77, "hydrostatic_bulk_modulus_GPa": 139, "bulk_modulus_bounds_GPa": [139, 147], "shear_modulus_bounds_GPa": [70.4, 73.7], "universal_anisotropy_index": 0.29, "bulk_over_shear_modulus": 1.98, "young_moduli_along_x_y_z_GPa": [190, 190, 126], "linear_compressibilities_along_x_y_z_per_TPa": [1.63, 1.63, 3.95], "longitudinal_sound_speed_km_per_s": 7.07, "transverse_sound_speed_km_per_s": 3.89, "mean_sound_speed_km_per_s": 4.33, "debye_temperature_K": 542, "minimum_lattice_thermal_conductivity_W_per_m_K": 1.5}, "structure": {"cell": {"a": 5.688, "c": 14.411}, "sites": [["Ca", "3a", 0, 0, 0], ["Ca", "3a", 0, 0, 0.4979], ["Y", "3a", 0, 0, 0.2253], ["Sb", "3a", 0, 0, 0.7195], ["O", "9b", 0.0085, 0.4051, 0.4576], ["O", "9b", 0.0816, 0.711, 0.2993]], "relaxed_in": "r²SCAN", "starting_structure": "a calculated one from the Alexandria database"}, "ground_state": {"method": "r²SCAN", "program": "dft", "energy_above_hull_meV_per_atom": 22, "magnetic_order": "none"}, "notes_on_the_results": {"notes": ["The remaining notes are on the crystal's structure and ground state.", "The crystal lies 22 meV per atom above another structure of this formula, one from our own calculations in space group P2_1/c."]}, "run_times": {"this_property": ["r²SCAN relaxation in a fixed cell for the elastic constants, 4 runs (10 atoms, 5×5×5 k-mesh): from 13 s to 16 s (both of those: 5 steps) on 16 vCPUs (AMD EPYC), summing to 58 s.", "r²SCAN relaxation in a fixed cell for the elastic constants (10 atoms, 5×5×5 k-mesh, 4 steps): 15 s on 4 vCPUs (AMD EPYC).", "Together these used 16 vCPU-minutes."]}}